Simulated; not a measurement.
{"formula": "CaMg2Bi2", "space_group": "P-3m1", "property": "refractive index and optical absorption", "method": {"name": "r²SCAN+rVV10 by independent particles, moved to HSE06's gap, without excitons, local fields, phonons or spin–orbit coupling", "program": "dft", "known_error": "In our test on PbTe, whose gap spin–orbit coupling nearly closes, this method falsely made it a solar cell of 28% efficiency."}, "notes": ["If p, d or f levels of Bi form a band edge, spin–orbit coupling mixes them, which can shrink the spread between polarisations.", "The onsets share the error of HSE06's gap. In our tests on 56 compounds of Tl, Pb or Bi, HSE06 without spin–orbit coupling missed the measured gap by 0.5 eV on average, and was usually too wide.", "The remaining notes are on the crystal's structure and ground state.", "The ground state's two gaps alone don't show whether spin–orbit coupling has inverted the bands.", "Without spin–orbit coupling, the gap in r²SCAN+rVV10 of a compound of Pb, Bi or Po can be far wider than the real one, as it is in PbTe and Bi₂Te₃.", "With spin–orbit coupling a gap in r²SCAN+rVV10 is usually too narrow, unless the bands are inverted, so it needn't be nearer the real one than the gap without."], "caution": "Some of these results are doubtful; see the notes after them.", "structure": {"cell": {"a": 4.735, "c": 7.652}, "sites": [["Ca", "1a", 0, 0, 0], ["Mg", "2d", "1/3", "2/3", 0.3715], ["Bi", "2d", "1/3", "2/3", 0.7591]], "relaxed_in": "r²SCAN+rVV10", "starting_structure": "a measured one from the Crystallography Open Database"}, "values": {"refractive_index_at_long_wavelengths": 3.35, "electronic_permittivity": 11.2, "refractive_index_at_589_nm": 4.23, "refractive_index_at_589_nm_by_polarisation": {"across c": 4.18, "along c": 4.34}, "birefringence_at_long_wavelengths": 0.091, "birefringence_at_589_nm": 0.155, "abbe_number": null, "onset_of_direct_absorption_at_1_per_μm_eV": 1.29, "onset_above_band_gap_eV": 0.17, "onset_of_direct_absorption_at_10_per_μm_eV": 2.28, "direct_absorption_at_589_nm_per_μm": 6.8, "efficiency_of_an_ideal_solar_cell_0.5_μm_thick_by_direct_absorption_percent": 27.5}, "ground_state": {"method": "r²SCAN+rVV10", "program": "dft", "energy_above_hull_meV_per_atom": 0, "magnetic_order": "none"}, "notes_on_the_results": {"notes": ["Spin–orbit coupling takes much of HSE06's gap, so this spectrum, which lacks it, may be far from the real one.", "Every transition is moved down by 0.04 eV, which makes the least direct gap 1.12 eV, as in HSE06. That is also its band gap.", "The transition across r²SCAN+rVV10's least direct gap, at Γ, is allowed: its Kane energy 2|p|²/m is 5.7 eV, as a mean over polarisations (0.00 across c and 17 along c). Another strong transition lies only 0.12 eV higher, and isn't counted.", "Some polarisation reaches 1 per μm at 1.20 eV, and at 1.34 eV all of them do, a spread of 0.14 eV. By axis, it is first reached at 1.34 eV across c and 1.20 eV along c.", "Up to 8 eV, the mean ε₂, smoothed, has a peak of 26 at 3.1 eV.", "Light of 589 nm lies above the direct gap, so the index there is the real part of a complex one, which we haven't tested and which can change fast with the wavelength. The mean index rises by 0.9199 from 656 to 486 nm, for an Abbe number of 3.5, which doesn't count, since the crystal absorbs at or near those wavelengths.", "Sunlight (AM1.5G) offers 43.9 mA/cm² above the band gap of 1.12 eV, of which a film 500 nm thick on a mirror, with no reflection at its front, absorbs 36.5. With only the radiative loss of a perfect absorber with that gap, a film's efficiency would be 27.5%.", "Spin–orbit coupling, which is left out, narrows the least direct gap by 0.61 eV, and may move the onsets by as much. The absorption at 589 nm could then be much stronger. A solar cell's efficiency could be far from this one.", "Spin–orbit coupling may invert these bands, which would make this spectrum's edge false."]}, "run_times": {"this_property": ["HSE06 single point (5 atoms, 144 k-points): 30 s on 16 vCPUs (AMD EPYC).", "r²SCAN+rVV10 single point with independent-particle optics, 2 runs (5 atoms, 144 k-points): 14 s (1 k-point for the optics, 14 empty bands) and 3.7 min (32 empty bands) on 4 vCPUs (AMD EPYC).", "Together these used 24 vCPU-minutes."]}}